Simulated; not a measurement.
{"formula": "K2GeAs2", "space_group": "Ibam", "property": "point defect", "of": {"defect": "Ba on K's site"}, "method": {"name": "HSE06 supercell at one k-point, with the atoms held where r²SCAN+rVV10 left them after a search in PBEsol, and corrected for its size", "program": "VASP 6.6.1, with our DFT code for the band gap and the permittivities, and pydefect 0.10.1 for the correction"}, "notes": ["Charges from +1 to −1 were calculated, in a supercell of 50 atoms whose images lie 12.3 Å apart. There, at one mean-value k-point, away from Γ, VASP relaxed ten defect structures with PBEsol, and then, with r²SCAN+rVV10, the best at each charge that the defect held. A relaxation stops, often at its first step in the second functional, once it is predicted to gain under 4 meV more in the first or 8 meV in the second, and that gain is counted. One that runs out of steps may have up to 50 meV left. The size correction (after Kumagai and Oba) uses a static permittivity of 7.2 to 16.5 by axis.", "Only the nearest neighbours are listed, so longer bonds may be left out.", "A shallow level's depth isn't the hybrid's own, since the model takes its mass and permittivity from the study in r²SCAN."], "caution": "Some of these results are doubtful; see the notes after them.", "values": {"host_band_gap_eV": 1.57, "stable_charges": [1, 0], "transition_levels": [{"charges": "+1/0", "above_valence_band_eV": 1.41, "below_conduction_band_eV": 0.16, "kind": "shallow donor"}]}, "structure": {"cell": {"a": 6.957, "b": 13.291, "c": 6.528}, "sites": [["K", "8j", 0.1662, 0.3575, 0], ["Ge", "4a", 0, 0, 0.25], ["As", "8j", 0.1736, 0.1039, 0]], "relaxed_in": "r²SCAN+rVV10", "starting_structure": "a measured one from the Crystallography Open Database"}, "ground_state": {"method": "r²SCAN+rVV10", "program": "our DFT code", "energy_above_hull_meV_per_atom": 0, "magnetic_order": "none"}, "notes_on_the_results": {"notes": ["VASP then ran HSE06 on two of the defect's structures and on the perfect cell, with the atoms held. Those are the states that were stable in r²SCAN or might become so, and the hybrid hasn't tested any other charge. The valence-band top is the perfect cell's highest level, moved by r²SCAN's step from its k-point to the true top, and the gap of 1.6 eV is HSE06's by our DFT code.", "As the Fermi level rises through the gap, the defect's charge goes from +1 to 0. (+1/0) is shallow: no deeper state of its electron was found, and a hydrogen-like model with a calculated band mass of 1.1 free-electron masses binds it by roughly 0.16 eV. No negative state was found to be stable in the gap.", "Counting from the valence-band top, the study from r²SCAN+rVV10's energies, in the same gap, has (+1/0) shallow, about 0.16 eV from the conduction-band bottom by a hydrogen-like model.", "At a charge of +1, it has 6 As at 3.35 to 3.52 Å, 2 Ge at 3.43 Å and 2 K at 4.11 Å, where K had 6 As at 3.37 to 3.57 Å, 2 Ge at 3.41 Å and 2 K at 4.00 Å.", "In HSE06 some of the charge is in a band at a charge of 0, so that state is left out.", "At a charge of −1 the extra electrons spread widely from each of the search's usual starting structures that settled in PBEsol, whose conduction band lies too low. So four distorted starting structures were relaxed again at a k-point where that band lies 0.17 eV higher. None gave a settled structure with those electrons localised in the gap. A DX centre isn't ruled out.", "These further numbers aren't settled. A state at a charge of 0 isn't counted, since some of the charge is in a band. If it is counted, then by HSE06's own states, at +1 and 0, (+1/0) lies 0.21 eV below the conduction-band bottom. The energy of so spread an electron depends on the cell. At its one k-point, the perfect crystal's lowest empty level lies 0.07 eV above the conduction-band bottom, and the electron gains up to 0.09 eV by exchange with itself.", "The remaining notes are on the crystal's structure and ground state.", "At its size, the gap in r²SCAN+rVV10 is typically 20 to 40% too narrow, by our tests, and can be under half the real one."], "on_the_method": {"known_error": "Twenty donors' levels were 0.13 eV from measured ones on average, but the eight deeper than 0.1 eV were 0.3 off and the worst 1.2."}}, "run_times": {"this_property": ["Our DFT code, r²SCAN single point, 2 runs (10 atoms): 6 s (32 k-points) and 16 s (128 k-points) on 4 vCPUs (AMD EPYC).", "Our DFT code, r²SCAN single point with band energies, 3 runs (10 atoms, 32 k-points): from 12 s (bands at 17 k-points) to 22 s (bands at 61 k-points) on 4 vCPUs (AMD EPYC), summing to 46 s.", "Our DFT code, HSE06 single point with band energies (10 atoms, 48 k-points, bands at 2 k-points): 22 min on 16 vCPUs (Intel Xeon).", "Our DFT code, r²SCAN single point with band energies (10 atoms, 75 k-points, bands at 4 k-points): 14 s on 4 vCPUs (Intel Xeon).", "Our DFT code, r²SCAN DFPT Γ-point phonons, permittivity and Born charges with their ground state (10 atoms, 75 k-points, further k-points of its own for the field's response): 53 s on 16 vCPUs (Intel Xeon).", "pydefect, finite-size charge corrections, 12 runs: 2 to 3 s each on 4 vCPUs, summing to 25 s.", "Its runs, timed or not, include those on the perfect crystal, and the semilocal search for the defect's structures."]}}